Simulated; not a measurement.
{"formula": "Sn(SeO3)2", "space_group": "P2_1/c", "property": "point defect", "of": {"defect": "O vacancy", "site": ["O", "4e", 0.2782, 0.1567, 0.1984]}, "method": {"name": "HSE06 supercell at one k-point, with the atoms held where r²SCAN left them after a search in PBEsol, and corrected for its size", "program": "VASP 6.6.1, with our DFT code for the band gap and the permittivities, and pydefect 0.10.1 for the correction", "known_error": "Seven anion vacancies' levels were 0.5 eV from measured ones on average."}, "notes": ["The remaining notes are on the crystal's structure and ground state.", "The gap in r²SCAN is typically 20 to 30% too narrow, by our tests."], "caution": "Some of these results are doubtful; see the notes after them.", "structure": {"cell": {"a": 4.811, "b": 8.594, "c": 7.036, "beta": 111.43}, "sites": [["Sn", "2a", 0, 0, 0], ["Se", "4e", 0.3616, 0.1509, 0.6883], ["O", "4e", 0.0827, 0.0646, 0.7433], ["O", "4e", 0.2782, 0.1567, 0.1984], ["O", "4e", 0.3493, 0.6538, 0.5794]], "relaxed_in": "r²SCAN", "starting_structure": "a calculated one from the Materials Project"}, "values": {"host_band_gap_eV": 4.95, "stable_charges": [2, 1, 0, -1, -2], "transition_levels": [{"charges": "+2/+1", "above_valence_band_eV": 1.82, "below_conduction_band_eV": 3.13}, {"charges": "+1/0", "above_valence_band_eV": 2.24, "below_conduction_band_eV": 2.72}, {"charges": "0/-1", "above_valence_band_eV": 3.91, "below_conduction_band_eV": 1.05}, {"charges": "-1/-2", "above_valence_band_eV": 3.93, "below_conduction_band_eV": 1.02}]}, "ground_state": {"method": "r²SCAN", "program": "our DFT code", "energy_above_hull_meV_per_atom": 0, "magnetic_order": "none"}, "notes_on_the_results": {"notes": ["Charges from +2 to −2 were calculated, in a supercell of 54 atoms whose images lie 9.6 Å apart. There, at one mean-value k-point, away from Γ, VASP relaxed 16 defect structures with PBEsol, and then, with r²SCAN, the best at each charge that the defect held. A relaxation stops, often at its first step in the second functional, once it is predicted to gain under 4 meV more in the first or 8 meV in the second, and that gain is counted. One that runs out of steps may have up to 50 meV left. The size correction (after Kumagai and Oba) uses a static permittivity of 5.3 to 12.5 by axis. Of two sites it is on the one that is lowest at a charge of +2, by 0.01 eV in PBEsol. Its other charges were started only there, and on another site its levels may differ.", "VASP then ran HSE06 on five of the defect's structures and on the perfect cell, with the atoms held. Those are the states that were stable in r²SCAN or might become so, and the hybrid hasn't tested any other charge. The valence-band top is the perfect cell's highest level, moved by r²SCAN's step from its k-point to the true top, and the gap of 5.0 eV is HSE06's by our DFT code. These values leave out spin–orbit coupling, which hardly changes the ground state's gap.", "As the Fermi level rises through the gap, the defect's charge goes from +2 to +1, then 0, then −1, then −2. (+2/+1) lies 1.82 eV above the valence-band top and 3.13 eV below the conduction-band bottom. (+1/0) lies 2.24 eV above the valence-band top and 2.72 eV below the conduction-band bottom. (0/−1) lies 3.91 eV above the valence-band top and 1.05 eV below the conduction-band bottom. (−1/−2) lies 3.93 eV above the valence-band top and 1.02 eV below the conduction-band bottom.", "Counting from the valence-band top, the study from r²SCAN's energies, in the same gap, has (+2/+1) at 1.75 eV; (+1/0) at 2.09 eV; (0/−1) at 3.83 eV; (−1/−2) at 3.97 eV.", "At a charge of +2, its nearest Se (at first 1.71 Å away) moves about 0.95 Å outwards, and its nearest Sn (at first 2.05 Å away) moves about 0.25 Å outwards. At a charge of +1, with one unpaired electron and 79% of the atoms' spin on one Se and one O, its nearest Se (at first 1.71 Å away) moves about 0.1 Å outwards, and its nearest Sn (at first 2.05 Å away) moves about 0.2 Å outwards. At a charge of 0, its nearest Se (at first 1.71 Å away) moves about 0.2 Å inwards, and its nearest Sn (at first 2.05 Å away) moves about 0.15 Å inwards. At a charge of −1, with one unpaired electron and 61% of the atoms' spin on one Sn and one Se, its nearest Se (at first 1.71 Å away) moves by under 0.05 Å on average, and its nearest Sn (at first 2.05 Å away) moves about 0.2 Å inwards. At a charge of −2, its nearest Se (at first 1.71 Å away) moves about 0.3 Å outwards, and its nearest Sn (at first 2.05 Å away) moves about 0.3 Å inwards.", "It didn't settle on every site, so a lower one may have been missed.", "The charge −1 is stable by only 0.01 eV, which is within this method's error, so it may not be stable at all. HSE06 often makes so wide a gap too narrow, by a few tenths of an eV or, in the widest, by over 2 eV, so levels may lie further from one edge or both than is given, and one just inside the true gap may be missed.", "Another form of this crystal is 3 meV per atom lower, so this one may be unstable to a distortion that this supercell can't hold."]}, "run_times": {"this_property": ["Our DFT code, r²SCAN single point (18 atoms, 40 k-points): 13 s on 4 vCPUs (AMD EPYC).", "Our DFT code, HSE06 single point with band energies (18 atoms, 24 k-points, bands at 2 k-points): 61 s on 16 vCPUs (AMD EPYC).", "Our DFT code, r²SCAN single point with band energies (18 atoms, 72 k-points, bands at 4 k-points): 25 s on 4 vCPUs (AMD EPYC).", "Our DFT code, r²SCAN DFPT Γ-point phonons, permittivity and Born charges with their ground state (18 atoms, 40 k-points, further k-points of its own for the field's response): 45 s on 16 vCPUs (AMD EPYC).", "pydefect, finite-size charge corrections, 20 runs: 2 to 3 s each on 4 vCPUs, summing to 43 s.", "Its runs, timed or not, include those on the perfect crystal, and the semilocal search for the defect's structures."]}}